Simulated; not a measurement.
{"formula": "CsFe3(SeO3)2F6", "space_group": "P-3m1", "property": "surface energy and band edges", "of": {"face": "(1 1 -2 2)", "termination": "O, with half a plane of F at 0.98 Å, O at 1.16 Å, half a plane of Se at 1.53 Å, Fe at 1.63 Å, half a plane of F at 2.01 Å, F at 2.20 Å, O at 2.31 Å, O at 2.43 Å, CsFe at 2.71 Å and O at 3.12 Å beneath it as cut"}, "method": {"name": "r²SCAN+U (U = 2.5 eV on Fe) on a slab, with HSE06 for the band edges that are marked so", "program": "dft", "known_error": "Magnets with a gap are untested, and on ten faces of other crystals ionisation energies were on average 0.8 eV too low in r²SCAN and 0.4 eV off in HSE06, and up to 1.7 and 1.1 too low. No slab in those tests had a U."}, "notes": ["The slab was started in the crystal's magnetic order, and no other was tried at the face.", "The band edges are the crystal's own, and leave out the face's states in the gap.", "The moments are sizes, for each element's outermost atoms, however deep those lie. Each is within a sphere whose radius is about 0.4 of its atom's shortest bond, so a change in that bond at the face changes the value by that alone.", "The cut isn't flat, but goes round some atoms.", "The cut breaks 10.6 Cs–O (3.34 Å), 3.5 Fe–F (2.01 Å) and 3.5 Fe–O (1.96 Å) bonds per nm², for the two new faces together.", "With a U, the d or f electrons at a face may have several states, and no other was sought.", "The slab is bare and stoichiometric. A learned potential (PET-OMat) chose its cut and starting positions, from which r²SCAN+U relaxed it, with its middle held. A reconstruction may have been missed.", "The remaining notes are on the crystal's structure and ground state.", "In our tests on oxides, the gap in r²SCAN with a U missed measured ones by 0.5 eV on average, and was about as often too wide as too narrow.", "r²SCAN+U can choose the wrong magnetic order, or give one to a crystal that really has none."], "caution": "Some of these results are doubtful; see the notes after them.", "values": {"surface_energy_J_per_m2": 0.64, "ionisation_energy_eV": 7.76, "electron_affinity_eV": 5.14, "ionisation_energy_hse06_eV": 8.56, "electron_affinity_hse06_eV": 4.83, "gap_at_face_eV": 1.96, "filled_surface_states_above_valence_top_eV": 0.47, "empty_surface_states_below_conduction_bottom_eV": 0.19, "tensile_surface_stress_averaged_over_directions_N_per_m": 0.4, "outer_atoms_move_out_from_slab_middle_A": {"O": -0.24}, "moment_within_spheres_of_topmost_atoms_μB": {"Fe": 3.74}, "their_moment_within_spheres_in_the_crystal_μB": {"Fe": 4.02}}, "structure": {"cell": {"a": 5.48, "c": 10.598}, "sites": [["Cs", "1a", 0, 0, 0], ["Fe", "1b", 0, 0, 0.5], ["Fe", "2d", "1/3", "2/3", 0.2775], ["Se", "2d", "1/3", "2/3", 0.7436], ["O", "6i", 0.4917, 0.5083, 0.8202], ["F", "6i", 0.1667, 0.8333, 0.3947]], "relaxed_in": "r²SCAN+U (U = 2.5 eV on Fe)", "starting_structure": "a calculated one from the Open Quantum Materials Database", "slab": {"atoms": 144, "thickness_A": 19.5, "surface_cell": {"a": 9.49, "b": 11.93, "gamma": 90.0}}}, "ground_state": {"method": "r²SCAN+U", "program": "dft", "energy_above_hull_meV_per_atom": 0, "magnetic_order": "ferrimagnetic", "kind_of_order_is_decided_in_this_method": false}, "notes_on_the_results": {"notes": ["Relaxing forms new Fe–F bonds of 1.99 Å in place of severed ones.", "It moves F atoms by up to 2.7 Å, so the values are of a face that has rearranged, and may no longer end as it was cut.", "The remaining notes are on the crystal's structure and ground state.", "The magnetic order is undecided, since the lowest states are too close to rank with confidence."]}, "run_times": {"this_property": ["The learned potential PET-OMat, first guess at the structure, which DFT may not use (18 atoms): 10 s on 4 vCPUs (AMD EPYC).", "The learned potential PET-OMat, screening and relaxations of candidate slabs, 5 runs: from 87 s (at most 96 atoms, 1 face) to 5.4 min (at most 96 atoms, 12 faces) on 16 vCPUs, summing to 15 min.", "r²SCAN+U relaxation in a fixed cell, 8 runs (spin-polarised, cell with vacuum): from 56 s (36 atoms, 6 k-points, 5 steps) to 7.8 min (144 atoms, 4 k-points, 8 steps) on 16 vCPUs (Intel Xeon), summing to 29 min.", "r²SCAN+U single point, 17 runs (spin-polarised): from 14 s (36 atoms, 36 k-points) to 17 min (108 atoms, 8 k-points, cell with vacuum) on 16 vCPUs, summing to 66 min.", "r²SCAN+U single point, 3 runs (18 atoms, spin-polarised): from 66 s (56 k-points) to 94 s (120 k-points) on 4 vCPUs (Intel Xeon), summing to 3.8 min.", "r²SCAN+U single point, 2 runs (108 atoms, 40 k-points, spin-polarised, cell with vacuum): 20 to 44 min each on 32 vCPUs (Intel Xeon).", "r²SCAN+U single point with band energies, 4 runs (spin-polarised, cell with vacuum): from 2.6 min (72 atoms, 12 k-points, bands at 18 k-points) to 15 min (144 atoms, 6 k-points, bands at 14 k-points) on 16 vCPUs (Intel Xeon), summing to 28 min.", "r²SCAN+U single point with band energies (18 atoms, 36 k-points, bands at 1 k-point, spin-polarised): 26 s on 4 vCPUs (Intel Xeon).", "HSE06 single point with band energies (18 atoms, 36 k-points, bands at 2 k-points, spin-polarised): 2.3 min on 16 vCPUs (Intel Xeon).", "HSE06 single point, 4 runs (spin-polarised, cell with vacuum): from 2.6 min (36 atoms, 6 k-points) to 24 min (90 atoms, 4 k-points) on 16 vCPUs (Intel Xeon), summing to 46 min.", "Together these used 84 vCPU-hours.", "These runs were for 6 cuts of its faces together."]}}